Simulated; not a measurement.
{"formula": "BP", "space_group": "F-43m", "property": "point defect", "of": {"defect": "Ge on B's site"}, "method": {"name": "HSE06 supercell at one k-point, with the atoms relaxed from where r²SCAN left them after a search in PBEsol, and corrected for its size, with r²SCAN's changes of energy in a larger supercell of 128 atoms", "program": "VASP 6.6.1, with our DFT code for the band gap and the permittivities, and pydefect 0.10.1 for the correction", "known_error": "Twenty donors' levels were 0.13 eV from measured ones on average, but the eight deeper than 0.1 eV were 0.3 off and the worst 1.2; those tests had no larger supercell and no relaxation in the hybrid."}, "notes": ["Charges from +1 to −1 were calculated, in a supercell of 54 atoms whose images lie 9.6 Å apart. There, at one mean-value k-point, away from Γ, VASP relaxed eight defect structures with PBEsol, and then, with r²SCAN, the best at each charge that the defect held. A relaxation stops, often at its first step in the second functional, once it is predicted to gain under 4 meV more in the first or 8 meV in the second, and that gain is counted. One that runs out of steps may have up to 50 meV left. The size correction (after Kumagai and Oba) uses a static permittivity of 8.8.", "A DX centre isn't ruled out, since the search has missed that deep state of charge −1 in other such donors. Only the nearest neighbours are listed, so longer bonds may be left out.", "A shallow level's depth isn't the hybrid's own, since the model takes its mass and permittivity from the study in r²SCAN.", "The remaining notes are on the crystal's structure and ground state.", "The gap in r²SCAN is typically 20 to 30% too narrow, by our tests."], "values": {"host_band_gap_eV": 1.96, "stable_charges": [1, 0], "further_charges_may_be_stable": true, "transition_levels": [{"charges": "+1/0", "above_valence_band_eV": 1.91, "below_conduction_band_eV": 0.06, "kind": "shallow donor"}]}, "structure": {"cell": {"a": 4.537}, "sites": [["B", "4a", 0, 0, 0], ["P", "4c", 0.25, 0.25, 0.25]], "relaxed_in": "r²SCAN", "starting_structure": "a measured one from the Crystallography Open Database"}, "ground_state": {"method": "r²SCAN", "program": "our DFT code", "energy_above_hull_meV_per_atom": 0, "magnetic_order": "none"}, "notes_on_the_results": {"notes": ["VASP then relaxed the perfect cell and three of the defect's structures in HSE06, on the same lattice. The perfect cell's atoms hardly moved. The valence-band top is the perfect cell's highest level, moved by r²SCAN's step from its k-point to the true top, and the gap of 2.0 eV is HSE06's by our DFT code.", "With r²SCAN, VASP also relaxed the states that are stable or nearly so in a larger supercell, of 128 atoms whose images lie 12.8 Å apart, and corrected them likewise. That changed their energies by −0.11 eV at +1 and −0.19 eV at 0. HSE06 wasn't run in that cell, and its energies at those charges are given the same changes.", "As the Fermi level rises through the gap, the defect's charge goes from +1 to 0. (+1/0) is shallow: no deeper state of its electron was found, and a hydrogen-like model with a calculated band mass of 0.31 free-electron masses binds it by roughly 0.055 eV. No negative state was found to be stable in the gap (though the crossing (+1/−1) lies only 0.34 eV inside the conduction band).", "Counting from the valence-band top, the study from r²SCAN's energies, in the same gap, has (+1/0) shallow, about 0.055 eV from the conduction-band bottom by a hydrogen-like model.", "At a charge of +1, it has 4 P at 2.19 Å, where B had 4 P at 1.96 Å.", "The defect's own relaxation in HSE06 gained 0.00 eV at +1, 0.02 eV at 0 and 0.01 eV at −1."]}, "run_times": {"this_property": ["Our DFT code, r²SCAN single point (2 atoms, 7×7×7 k-mesh): 2 s on 4 vCPUs (AMD EPYC).", "Our DFT code, HSE06 single point with band energies (2 atoms, 9×9×9 k-mesh, bands at 3 k-points): 10 s on 16 vCPUs (AMD EPYC).", "Our DFT code, r²SCAN single point with band energies (2 atoms, 9×9×9 k-mesh, bands at 4 k-points): 2 s on 4 vCPUs (AMD EPYC).", "Our DFT code, r²SCAN DFPT Γ-point phonons, permittivity and Born charges with their ground state (2 atoms, 7×7×7 k-mesh, 7×7×7 k-mesh for the density and further k-points of its own for the field's response): 4 s on 4 vCPUs (AMD EPYC).", "pydefect, finite-size charge corrections, 11 runs: 2 to 3 s each on 4 vCPUs, summing to 23 s.", "Its runs, timed or not, include those on the perfect crystal, and the semilocal search for the defect's structures."]}}